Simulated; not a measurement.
{"formula": "La4Co3FeO12", "space_group": "P-1", "property": "dielectric response", "method": {"name": "r²SCAN+U (U = 2.3 eV on Co and 2.5 eV on Fe) finite displacements for the vibrations and the Born charges, by forces and Berry phases, and HSE06 perturbation theory for the electronic permittivity, at 0 K, in its magnetic order", "program": "dft", "known_error": "In our tests of this method on magnetic insulators in which HSE06 gave a value, most of them with a U, the electronic permittivity was typically 5% from the measured one (12 crystals, whose mean errors reached 10%), and the static one typically 7% (15, many measured at room temperature, whose mean errors reached 21%)."}, "notes": ["Perturbation theory here doesn't take r²SCAN with spin, so the electronic permittivity is HSE06's, on the same structure.", "The indices and the reflectance, at normal incidence, hold well below the gap and above the vibrations, and the polarisability is by Clausius and Mossotti's relation. A single permittivity is a mean over directions, and the single index and the reflectance follow from the mean electronic permittivity. The principal indices are listed lowest first, and the birefringence is their spread.", "Tensors have x along a and y in the plane of a and b, and a Born tensor is that of the atom at its site's listed position, with a row for each direction of the field. An element's sites are numbered in the structure's order.", "The listed frequencies are harmonic, at Γ and transverse, with each degenerate set given once. Stability away from Γ wasn't calculated.", "The remaining notes are on the crystal's structure and ground state.", "In our tests on oxides, the gap in r²SCAN with a U missed measured ones by 0.5 eV on average, and was about as often too wide as too narrow.", "r²SCAN+U can choose the wrong magnetic order, or give one to a crystal that really has none."], "caution": "Some of these results are doubtful; see the notes after them.", "structure": {"cell": {"a": 5.451, "b": 5.518, "c": 7.669, "alpha": 90.12, "beta": 91.09, "gamma": 89.95}, "sites": [["La", "2i", 0.0048, 0.5002, 0.7526], ["La", "2i", 0.4978, 0.0014, 0.2493], ["Co", "1a", 0, 0, 0], ["Co", "1b", 0, 0, 0.5], ["Co", "1e", 0.5, 0.5, 0], ["Fe", "1h", 0.5, 0.5, 0.5], ["O", "2i", 0.0022, 0.0527, 0.2489], ["O", "2i", 0.216, 0.7063, 0.0249], ["O", "2i", 0.218, 0.2726, 0.5277], ["O", "2i", 0.292, 0.2183, 0.9721], ["O", "2i", 0.2739, 0.7834, 0.4744], ["O", "2i", 0.4993, 0.555, 0.7537]], "relaxed_in": "r²SCAN+U (U = 2.3 eV on Co and 2.5 eV on Fe)", "starting_structure": "a calculated one from the Materials Project"}, "values": {"static_permittivity": 26.7, "electronic_permittivity": 5.9, "ionic_permittivity": 20.8, "refractive_index": 2.43, "principal_refractive_indices": [2.382, 2.419, 2.485], "birefringence": 0.103, "reflectance_below_the_gap": 0.174, "electronic_polarisability_Å3_per_formula_unit": 34.2, "static_permittivity_tensor": [[28.1, -0.2, 3.4], [-0.2, 23.6, 0.2], [3.4, 0.2, 28.4]], "electronic_permittivity_tensor": [[5.71, -0.01, -0.13], [-0.01, 5.86, 0.05], [-0.13, 0.05, 6.13]], "born_charges_e": [{"site": "La1", "mean": 4.32, "tensor": [[4.15, 0.06, -0.21], [0.02, 4.41, 0.04], [-0.22, 0.1, 4.41]]}, {"site": "La2", "mean": 4.32, "tensor": [[4.18, -0.03, -0.21], [-0.1, 4.39, 0.05], [-0.2, -0.02, 4.39]]}, {"site": "Co1", "mean": 4.29, "tensor": [[3.73, -0.15, -0.11], [0.16, 3.96, 0.05], [-0.06, 0.36, 5.2]]}, {"site": "Co2", "mean": 2.93, "tensor": [[2.77, 0.13, -0.12], [-0.11, 2.89, 0.17], [-0.18, -0.35, 3.14]]}, {"site": "Co3", "mean": 2.71, "tensor": [[2.66, 0.36, -0.12], [-0.29, 2.77, 0.1], [-0.1, -0.16, 2.69]]}, {"site": "Fe", "mean": 4.49, "tensor": [[4.35, -0.09, -0.15], [0.07, 4.54, -0.08], [-0.13, 0.13, 4.58]]}, {"site": "O1", "mean": -2.75, "tensor": [[-1.99, 0, 0.06], [0, -2.25, -0.02], [0.09, -0.03, -4.01]]}, {"site": "O2", "mean": -2.54, "tensor": [[-2.78, 0.56, 0.2], [0.66, -2.65, 0.02], [0.12, 0.07, -2.19]]}, {"site": "O3", "mean": -2.68, "tensor": [[-2.77, -0.72, 0.09], [-0.65, -2.95, -0.14], [0.12, -0.11, -2.32]]}, {"site": "O4", "mean": -2.56, "tensor": [[-2.64, -0.67, 0.1], [-0.55, -2.88, -0.15], [0.12, -0.11, -2.17]]}, {"site": "O5", "mean": -2.68, "tensor": [[-2.87, 0.69, 0.17], [0.73, -2.83, 0.04], [0.11, 0.09, -2.34]]}, {"site": "O6", "mean": -2.64, "tensor": [[-2.03, -0.02, 0.05], [-0.04, -2.32, 0.04], [0.08, 0.04, -3.59]]}], "infrared_active_frequencies_cm-1": [83, 107, 117, 134, 164, 167, 181, 186, 227, 245, 262, 271, 274, 288, 293, 300, 313, 315, 340, 373, 374, 391, 397, 402, 410, 428, 508, 526, 551, 552, 556, 567, 591], "permittivity_that_each_adds": [0.02, 0.07, 0.25, 5.81, 2.93, 2.99, 0.07, 0.0, 0.23, 0.03, 0.3, 0.33, 0.09, 1.17, 0.21, 1.22, 1.18, 0.07, 0.04, 0.25, 0.01, 0.02, 0.59, 1.1, 0.32, 0.09, 0.01, 0.27, 0.11, 0.31, 0.14, 0.29, 0.29], "other_optical_frequencies_cm-1": [50, 57, 87, 99, 124, 128, 162, 167, 202, 238, 268, 296, 331, 359, 365, 415, 425, 486, 495, 508, 519, 622, 645, 680], "highest_polar_longitudinal_frequency_cm-1": 701}, "ground_state": {"method": "r²SCAN+U", "program": "dft", "energy_above_hull_meV_per_atom": 0, "magnetic_order": "ferromagnetic", "kind_of_order_is_decided_in_this_method": false}, "notes_on_the_results": {"notes": ["Of the 20.8 that the ions add to the mean permittivity, 5.81 comes from the vibration at 134 cm⁻¹ (kinetic energy 43% La, 34% O and 18% Co), 2.99 from that at 167 cm⁻¹ (40% La, 29% O and 25% Co) and 2.93 from that at 164 cm⁻¹ (39% La, 29% O and 26% Co). The lowest vibration that adds 0.1 or more is at 117 cm⁻¹ (75% La), and adds 0.25. The polar vibrations' mean frequency, weighted by what each adds and taken over inverse squares, is 180 cm⁻¹.", "The lowest optical vibration's kinetic energy is 80% O and 20% La, and the highest one's 100% O.", "Where the gap without exact exchange is narrow or closed, as it is here, HSE06's electronic permittivity can be far off.", "The structure's symmetry forbids piezoelectricity.", "For comparison, the crystal was relaxed again and calculated wholly in PBEsol, with a U of 3.32 eV on Co and 3.5 eV on Fe. Its volume there is 2.4% smaller. Its gap on the k-mesh is then 0.77 eV. That gives a mean electronic permittivity of 8.58 and a static one of 29.1, with the lowest vibration at 79 cm⁻¹. That relaxation, and any run in PBEsol with phonons or Berry phases, count in this record's times, but not in its values."]}, "run_times": {"this_property": ["r²SCAN+U finite-difference Γ-point phonons with their ground state (20 atoms, 64 k-points, spin-polarised): 26 min on 16 vCPUs (Intel Xeon).", "r²SCAN+U single point with Berry-phase polarisation, 61 runs (20 atoms, 144 k-points, spin-polarised): 57 s to 3.3 min each on 16 vCPUs (Intel Xeon), summing to 2.0 h.", "HSE06 single point, with its SCF unconverged (20 atoms, 24 k-points, spin-polarised): 2.7 min on 16 vCPUs (Intel Xeon).", "HSE06 single point (20 atoms, 24 k-points, spin-polarised): 15 min on 16 vCPUs (Intel Xeon).", "HSE06 DFPT permittivity and Born charges with their ground state (20 atoms, 24 k-points, further k-points of its own for the field's response, spin-polarised): 18 min on 32 vCPUs (Intel Xeon).", "PBEsol+U single point, 3 runs (20 atoms, spin-polarised): from 22 s to 49 s (both of those: 24 k-points, light settings) on 4 vCPUs (Intel Xeon), summing to 2.0 min.", "PBEsol+U single point, 2 runs (20 atoms, 192 k-points, spin-polarised): 69 to 92 s each on 16 vCPUs (Intel Xeon).", "PBEsol+U search for the lowest filling of the orbitals, 2 runs (20 atoms, 12 k-points, spin-polarised, light settings): 27 s to 15 min each on 4 vCPUs (Intel Xeon).", "PBEsol+U relaxation (20 atoms, 90 k-points, spin-polarised, 8 steps): 84 s on 16 vCPUs (Intel Xeon).", "PBEsol+U single point with band energies, 2 runs (20 atoms, 192 k-points, spin-polarised): 44 s (bands at 97 k-points) and 45 s (bands at 296 k-points) on 16 vCPUs (Intel Xeon).", "PBEsol+U DFPT Γ-point phonons, permittivity and Born charges with their ground state (20 atoms, 96 k-points, 384-point k-mesh for the field's response in a reduced basis, spin-polarised): 1.8 h on 32 vCPUs (Intel Xeon).", "Together these used 112 vCPU-hours."]}}